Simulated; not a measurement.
{"material": "amorphous SiO₂/largely crystalline HfO₂ with an oxide layer of 75% W and 25% Yb", "family": "dipole layers between amorphous silica and largely crystalline hafnia", "design": {"dopant": "W", "codopant": "Yb", "share": 25}, "added_cations_1e14_per_cm2": {"W": 5.44, "Yb": 1.81}, "method": "Learned potentials made this structure. NEP89 quenched the two films, and PET-MAD relaxed them, and then, with every mass set to 25 u, melted the middle of the stack at 5000 K, held it at 3200 K for 4.5 ps, cooled it to 1400 K in 9 ps and then to 100 K, and relaxed it. r²SCAN in VASP at 420 eV (PAW, Γ point, dipole correction) then relaxed it for up to 12 steps, towards 0.12 eV/Å. Atoms tagged 0 stayed where the potentials put them, and those tagged 2 moved as one body. A threshold shift is the vacuum step of a blank, which is the same stack with a layer of HfO₂, less this stack's. The learned potential is poor for open 4f shells, so it melted Lu in place of Yb, and only the DFT relaxation tells the two apart. There Yb is trivalent, with its 4f electrons held in the core, so their levels are left out of the gap. Our DFT code has no PAW file of Eu, Gd or Yb with 4f in the core, so VASP calculated these cells. The undoped ones are our DFT code's.", "check_against_measurements": "This method missed its check: for six elements, differences between mean shifts were 0.32 V off, where 0.25 was allowed and predicting no change gives 0.44. That supports a large change's direction, and not its size. The other quantities are unchecked. No measured shift was compared for W. No measured shift was compared for Yb.", "limits": "There is no silicon channel, gate metal or fixed charge, and the layer was put at the interface by hand. The potentials have no explicit long-range electrostatics. PET-MAD's energies favour large dipoles more than r²SCAN's do, so it probably exaggerates differences between layers. The slab's free faces can set its gap. The melt's height is fixed by an assumed volume for each oxide, which the added thickness mostly repeats.", "note": "This is one small glass. Its step scatters from glass to glass by 0.6 to 1.2 V, depending on the layer, so only the mean of many is a prediction. A state's shares are of its weight inside VASP's PAW spheres, and another division would give other shares.", "zero_of_the_shifts": "The blank only adds HfO₂ to HfO₂, which should shift nothing, yet its vacuum step lies 0.26 ± 0.05 V from that of the stack with no layer, for an unknown cause. So the zero of these shifts is unsure by about that much, and those from the blank were mostly more negative than the measured ones. This layer's mean shift is negative from the blank and positive from the stack with no layer, so the calculation doesn't show which way it moves a threshold.", "threshold_shift_of_all_cells_V": {"mean": -0.183, "standard_error": 0.09, "cells": 126, "mean_from_the_stack_with_no_layer": 0.083}, "r2SCAN": {"vacuum_step_hafnia_less_silica_eV": -0.444, "slab_gap_eV": 2.668, "highest_filled_state_shares": {"Si": 0.01, "O": 0.93, "Hf": 0.04, "W": 0.01, "Yb": 0.01}, "lowest_empty_state_shares": {"Si": 0.01, "O": 0.23, "Hf": 0.03, "W": 0.73, "Yb": 0.0}, "threshold_shift_V": -1.096, "largest_force_left_eV_per_angstrom": 0.093, "dopants": {"W": {"effective_coordination_number": 4.43, "oxygen_bond_angstrom": 1.836, "share_of_its_oxygens_on_Si": 0.18, "share_of_its_oxygens_on_Hf": 0.54}, "Yb": {"effective_coordination_number": 6.3, "oxygen_bond_angstrom": 2.267, "share_of_its_oxygens_on_Si": 0.27, "share_of_its_oxygens_on_Hf": 0.27}}, "Si_O_Si_bridges": 44, "oxygens_on_one_Si": 8, "O_O_bonds": 0}, "structure_from_the_learned_potentials": {"cell_angstrom": [10.5, 10.5, 31.0], "elements": "Si O Si O O O O Si Si Si O Si Si O O O O O Si O O O Si Si O O Si O O Si Si O Si O O O O O Si O O Si O O O O O Si Si O O O O Si Si O O O O O O Si Si O O O O Si O Si O O O Hf Hf O Hf Hf O Hf Hf O O O O O O O O O Hf Hf Hf O O O O O O O Hf Hf Hf Hf O O O O Hf O O O Hf O O Hf O O O O O Hf O O O O O Hf O O O O Hf O Hf Hf Hf Hf O O O O O Hf W O W Yb O O O W O W O Yb O O O O O O W W O O O O O O O O O", "tags": "11111001000011011001110101010110000100111000010100101100000111001011101122211121121121111122211112121112121211111212221211212212111211111211122111111111111111111111111111111", "positions_angstrom": [[6.622, 7.036, 9.888], [7.937, 8.061, 13.25], [2.436, 4.99, 11.684], [9.238, 9.954, 12.286], [7.058, 0.311, 9.689], [4.228, 0.771, 6.188], [3.615, 0.023, 8.543], [10.322, 6.294, 10.375], [8.544, 1.323, 6.304], [1.654, 8.799, 6.808], [7.317, 7.693, 6.285], [6.32, 3.353, 6.34], [6.422, 3.637, 13.614], [7.534, 3.641, 9.835], [10.498, 6.438, 8.729], [6.756, 5.88, 11.023], [9.299, 5.126, 10.798], [3.289, 8.769, 6.639], [4.272, 9.977, 7.158], [7.372, 8.298, 10.643], [7.799, 1.461, 11.753], [7.202, 3.017, 14.924], [1.027, 1.058, 6.019], [6.064, 3.27, 9.284], [3.034, 5.487, 8.205], [5.477, 2.236, 10.373], [7.544, 6.204, 6.928], [9.79, 7.659, 11.071], [8.376, 9.32, 8.168], [4.368, 10.253, 12.927], [7.8, 4.644, 11.08], [3.107, 3.1, 7.314], [0.102, 6.146, 7.15], [7.594, 2.522, 5.755], [7.888, 10.376, 5.888], [10.416, 2.154, 11.473], [9.104, 5.886, 6.621], [1.35, 9.315, 8.35], [1.243, 2.516, 10.505], [9.745, 0.263, 10.066], [1.16, 5.808, 11.176], [2.081, 4.222, 7.849], [1.308, 1.248, 7.625], [0.946, 4.78, 6.842], [2.177, 1.953, 5.241], [2.266, 3.325, 11.531], [8.712, 1.345, 7.948], [6.405, 1.047, 10.953], [7.343, 9.203, 6.888], [6.665, 4.953, 6.348], [9.38, 5.363, 15.018], [1.139, 9.95, 5.761], [5.382, 0.088, 11.729], [4.171, 5.78, 9.357], [8.544, 0.18, 9.072], [5.803, 9.532, 7.28], [6.145, 2.661, 7.818], [0.892, 7.412, 6.5], [7.179, 6.339, 8.507], [7.574, 3.955, 12.512], [1.3, 3.55, 9.213], [9.327, 0.9, 11.516], [2.012, 0.276, 8.736], [4.918, 3.121, 5.503], [3.624, 5.631, 10.858], [10.025, 1.533, 5.659], [1.854, 1.057, 10.141], [8.58, 8.46, 11.829], [5.16, 4.557, 9.14], [3.613, 2.255, 6.014], [5.028, 7.179, 9.447], [5.182, 9.459, 14.022], [2.039, 9.599, 23.91], [9.045, 7.927, 25.04], [0.306, 5.491, 23.432], [0.196, 6.19, 21.551], [9.033, 2.592, 22.806], [9.283, 2.763, 18.907], [9.054, 4.501, 23.937], [1.975, 2.385, 18.64], [5.511, 7.751, 21.376], [7.295, 6.682, 25.168], [2.117, 1.325, 16.934], [5.637, 1.386, 20.957], [5.543, 1.535, 24.614], [8.98, 7.022, 19.692], [7.192, 8.962, 21.559], [7.279, 3.56, 22.392], [10.387, 6.03, 17.518], [6.916, 0.377, 15.544], [3.786, 0.2, 24.447], [7.287, 0.199, 24.459], [5.542, 7.936, 25.034], [6.336, 9.659, 19.128], [3.826, 3.566, 22.365], [8.899, 1.871, 20.729], [2.047, 1.866, 20.752], [3.797, 9.122, 25.75], [5.229, 4.872, 16.894], [9.045, 1.531, 24.63], [0.377, 0.244, 20.655], [3.742, 0.585, 20.621], [0.789, 1.42, 15.602], [3.805, 5.494, 23.43], [3.805, 6.465, 21.567], [2.044, 1.535, 24.612], [7.189, 6.23, 21.518], [2.034, 7.028, 23.233], [7.321, 5.621, 19.585], [3.678, 1.046, 22.609], [0.425, 8.841, 21.671], [7.259, 6.435, 17.729], [2.048, 2.634, 22.828], [5.556, 4.508, 23.927], [0.431, 3.336, 16.505], [0.284, 0.197, 24.457], [5.536, 7.027, 23.228], [3.795, 6.68, 25.171], [2.099, 9.881, 20.085], [0.291, 9.117, 25.759], [4.811, 8.326, 17.234], [7.395, 0.328, 20.561], [7.284, 9.12, 25.759], [5.784, 7.095, 19.518], [2.054, 4.505, 23.929], [0.296, 6.676, 25.177], [7.455, 0.982, 22.623], [7.31, 5.492, 23.43], [0.299, 3.556, 22.397], [7.822, 1.258, 18.264], [9.141, 9.803, 20.231], [5.544, 9.6, 23.898], [6.839, 8.748, 14.797], [4.079, 9.107, 21.227], [0.17, 5.769, 19.598], [9.084, 8.026, 21.394], [5.565, 2.565, 22.785], [2.041, 7.931, 25.039], [1.862, 5.592, 15.52], [7.57, 8.787, 16.74], [0.273, 1.017, 22.581], [9.048, 7.024, 23.232], [9.039, 9.595, 23.913], [2.23, 7.909, 21.186], [6.343, 8.234, 17.981], [1.738, 6.976, 19.566], [3.289, 2.911, 13.683], [4.171, 5.902, 15.229], [3.072, 7.83, 14.952], [1.52, 2.49, 14.05], [5.124, 2.872, 12.984], [0.281, 5.081, 16.083], [8.185, 3.574, 17.269], [7.57, 1.739, 16.468], [6.073, 7.077, 15.325], [7.305, 5.242, 15.924], [3.728, 3.387, 15.257], [2.998, 4.852, 13.222], [3.096, 4.018, 18.026], [9.307, 1.346, 15.972], [8.864, 4.446, 19.901], [3.556, 1.04, 13.512], [1.973, 8.716, 13.917], [4.847, 3.49, 18.057], [5.704, 2.267, 17.038], [0.632, 3.839, 19.142], [3.966, 1.87, 18.98], [5.87, 4.072, 19.414], [0.83, 7.584, 13.366], [0.211, 1.287, 18.837], [3.064, 9.298, 12.504], [5.837, 4.996, 14.211], [1.084, 10.074, 14.735]]}, "structure_after_r2SCAN": {"cell_angstrom": [10.5, 10.5, 31.0], "elements": "Si O Si O O O O Si Si Si O Si Si O O O O O Si O O O Si Si O O Si O O Si Si O Si O O O O O Si O O Si O O O O O Si Si O O O O Si Si O O O O O O Si Si O O O O Si O Si O O O Hf Hf O Hf Hf O Hf Hf O O O O O O O O O Hf Hf Hf O O O O O O O Hf Hf Hf Hf O O O O Hf O O O Hf O O Hf O O O O O Hf O O O O O Hf O O O O Hf O Hf Hf Hf Hf O O O O O Hf W O W Yb O O O W O W O Yb O O O O O O W W O O O O O O O O O", "tags": "11111001000011011001110101010110000100111000010100101100000111001011101122211121121121111122211112121112121211111212221211212212111211111211122111111111111111111111111111111", "positions_angstrom": [[6.646, 7.025, 9.912], [7.951, 8.134, 13.326], [2.45, 4.986, 11.706], [9.309, 9.942, 12.281], [7.064, 0.314, 9.691], [4.228, 0.771, 6.188], [3.615, 0.023, 8.543], [10.34, 6.285, 10.387], [8.544, 1.323, 6.304], [1.654, 8.799, 6.808], [7.317, 7.693, 6.285], [6.32, 3.353, 6.34], [6.518, 3.695, 13.677], [7.539, 3.611, 9.857], [10.498, 6.438, 8.729], [6.805, 5.857, 11.029], [9.342, 5.078, 10.755], [3.289, 8.769, 6.639], [4.272, 9.977, 7.158], [7.396, 8.281, 10.682], [7.826, 1.435, 11.762], [7.27, 3.061, 14.991], [1.027, 1.058, 6.019], [6.068, 3.257, 9.296], [3.034, 5.487, 8.205], [5.48, 2.222, 10.383], [7.544, 6.204, 6.928], [9.789, 7.62, 11.125], [8.376, 9.32, 8.168], [4.452, 10.276, 12.99], [7.847, 4.618, 11.093], [3.107, 3.1, 7.314], [0.102, 6.146, 7.15], [7.594, 2.522, 5.755], [7.888, 10.376, 5.888], [10.432, 2.146, 11.476], [9.104, 5.886, 6.621], [1.35, 9.315, 8.35], [1.256, 2.521, 10.517], [9.752, 0.266, 10.054], [1.178, 5.818, 11.201], [2.081, 4.222, 7.849], [1.308, 1.248, 7.625], [0.946, 4.78, 6.842], [2.177, 1.953, 5.241], [2.268, 3.325, 11.55], [8.712, 1.345, 7.948], [6.423, 1.039, 10.97], [7.343, 9.203, 6.888], [6.665, 4.953, 6.348], [9.442, 5.475, 15.17], [1.139, 9.95, 5.761], [5.423, 0.068, 11.747], [4.184, 5.771, 9.354], [8.544, 0.18, 9.072], [5.803, 9.532, 7.28], [6.145, 2.661, 7.818], [0.892, 7.412, 6.5], [7.179, 6.339, 8.507], [7.661, 3.96, 12.545], [1.317, 3.551, 9.216], [9.358, 0.885, 11.524], [2.012, 0.276, 8.736], [4.918, 3.121, 5.503], [3.633, 5.59, 10.845], [10.025, 1.533, 5.659], [1.863, 1.062, 10.138], [8.599, 8.456, 11.887], [5.171, 4.547, 9.126], [3.613, 2.255, 6.014], [5.048, 7.165, 9.474], [5.288, 9.536, 14.103], [2.056, 9.685, 24.084], [9.062, 8.014, 25.214], [0.322, 5.577, 23.606], [0.137, 6.218, 21.723], [9.05, 2.686, 23.001], [9.315, 2.835, 19.08], [9.071, 4.588, 24.111], [2.011, 2.471, 18.836], [5.558, 7.819, 21.548], [7.312, 6.769, 25.342], [2.137, 1.381, 17.154], [5.678, 1.474, 21.155], [5.56, 1.622, 24.788], [9.002, 7.127, 19.855], [7.225, 9.035, 21.767], [7.299, 3.65, 22.593], [10.551, 6.099, 17.68], [7.018, 0.4, 15.672], [3.803, 0.286, 24.621], [7.304, 0.286, 24.633], [5.559, 8.022, 25.208], [6.556, 9.771, 19.277], [3.847, 3.661, 22.556], [8.891, 1.984, 20.905], [2.093, 1.957, 20.94], [3.814, 9.208, 25.924], [5.289, 4.907, 16.963], [9.062, 1.618, 24.804], [0.431, 0.323, 20.862], [3.799, 0.693, 20.823], [0.89, 1.489, 15.753], [3.822, 5.581, 23.604], [3.841, 6.579, 21.744], [2.061, 1.622, 24.786], [7.191, 6.294, 21.683], [2.051, 7.115, 23.407], [7.342, 5.732, 19.738], [3.711, 1.148, 22.799], [0.475, 8.898, 21.855], [7.307, 6.482, 17.866], [2.07, 2.724, 23.022], [5.572, 4.594, 24.101], [0.545, 3.416, 16.59], [0.301, 0.284, 24.631], [5.552, 7.114, 23.402], [3.812, 6.767, 25.345], [2.158, 9.972, 20.324], [0.308, 9.204, 25.933], [4.973, 8.597, 17.344], [7.44, 0.399, 20.814], [7.301, 9.207, 25.933], [5.864, 7.246, 19.656], [2.071, 4.592, 24.103], [0.312, 6.763, 25.351], [7.48, 1.084, 22.824], [7.327, 5.578, 23.604], [0.318, 3.631, 22.603], [7.974, 1.327, 18.328], [9.188, 9.91, 20.503], [5.561, 9.687, 24.072], [6.905, 8.802, 14.929], [4.177, 9.22, 21.382], [0.18, 5.856, 19.766], [9.132, 8.101, 21.579], [5.584, 2.665, 22.99], [2.058, 8.017, 25.213], [1.959, 5.659, 15.568], [7.731, 8.804, 16.831], [0.296, 1.101, 22.765], [9.065, 7.111, 23.406], [9.056, 9.681, 24.087], [2.296, 8.026, 21.371], [6.49, 8.354, 18.114], [1.745, 7.058, 19.806], [3.374, 2.953, 13.734], [4.274, 5.934, 15.306], [3.192, 7.874, 15.066], [1.629, 2.505, 14.162], [5.219, 2.942, 13.03], [0.382, 5.173, 16.202], [8.295, 3.632, 17.346], [7.68, 1.809, 16.556], [6.13, 7.138, 15.458], [7.37, 5.298, 16.056], [3.851, 3.435, 15.312], [3.041, 4.867, 13.234], [3.131, 4.054, 18.108], [9.415, 1.424, 16.003], [8.874, 4.547, 19.98], [3.658, 1.086, 13.537], [2.08, 8.772, 14.036], [4.894, 3.532, 18.165], [5.793, 2.304, 17.171], [0.657, 3.922, 19.293], [4.012, 1.972, 19.163], [5.926, 4.18, 19.503], [0.897, 7.665, 13.468], [0.256, 1.376, 19.069], [3.153, 9.31, 12.583], [5.957, 5.069, 14.272], [1.243, 10.149, 14.888]]}, "run_times": ["melt and quench of 2 cells with the learned potential PET-MAD, 64 runs (173 atoms): 2,274 to 6,916 s each on 4 vCPUs (AMD EPYC, Intel Xeon).", "r²SCAN relaxation in VASP, 128 runs (173 atoms): 1,358 to 14,206 s each on 16 vCPUs (AMD EPYC, Intel Xeon).", "HSE06 single point in VASP, 4 runs (173 atoms): 2,264 to 3,886 s each on 16 vCPUs (AMD EPYC, Intel Xeon)."]}